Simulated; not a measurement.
{"formula": "ScPd2Zn9", "space_group": "R-3m", "property": "orbital make-up of the electronic states", "method": {"name": "r²SCAN, with Löwdin's projections of the states", "program": "our DFT code", "known_error": "In our tests on 61 crystals, our DFT code and VASP agreed within 0.05 eV on a centre and 1 point on a share nine times in ten, but another choice of orbitals often changes a share by 10 to 60% of itself, and typically moves a centre by 0.1 eV, or by 0.3 for an early metal's d and 0.7 for a metal's p."}, "notes": ["Our DFT code projects the states on free atoms' orbitals, made orthogonal by Löwdin's method, and our own script averages over energy, so counts and shares are approximate.", "A shell's centre is the mean energy of the middle 80% of its filled states, over all its element's atoms, and its marks are the means around their 10% and 90% points. Its count includes its share of the bonds, so a formally empty shell has one too.", "In our tests against measurement (in arXiv:1505.05245 and arXiv:2007.11150), r²SCAN put the d states of Zn and Cd 1.6 to 3.2 eV too high.", "Energies are from the Fermi level, and states are counted down to −12 eV, or −17 for Sc 3d and Zn 3d. A shell may have gaps between its marks, so its centre is a mean and needn't be a level. Weight in a distant band can pull a mark far out, and the centre too.", "Densities of states are of both spins, and are converged to about 5%, except beside narrow peaks and in dips. Those at the Fermi level are averaged over about 0.1 eV, so beside a steep edge they take in its tail.", "The d shell of Sc is wide enough to take in part of the neighbours' states, so its weight in the filled states and at the Fermi level can be too high."], "caution": "Some of these results are doubtful; see the notes after them.", "values": {"filled_shells": {"Sc 3d": {"electrons_per_atom": 2.2, "centre_eV": -2.02, "lower_mark_eV": -6.4, "upper_mark_eV": -0.4}, "Pd 4d": {"electrons_per_atom": 9.5, "centre_eV": -2.82, "lower_mark_eV": -4.3, "upper_mark_eV": -1.6}, "Zn 3d": {"electrons_per_atom": 10.0, "centre_eV": -7.86, "lower_mark_eV": -8.6, "upper_mark_eV": -7.2}}, "states_at_the_fermi_level_per_eV_per_atom": 0.27, "mean_states_per_eV_per_atom_in_ranges_from_the_fermi_level": {"−1.5 to 0 eV": 0.34, "−0.3 to 0 eV": 0.24, "0 to 0.3 eV": 0.26, "0 to 1.5 eV": 0.36}, "shares_at_the_fermi_level_percent": {"Sc 3d": 21, "Pd 4d": 14, "Zn 3d": 2, "the rest": 63}, "states_at_the_fermi_level_per_eV_per_atom_of_its_element": {"Sc 3d": 0.7, "Pd 4d": 0.22, "Zn 3d": 0.006}}, "structure": {"cell": {"a": 4.996, "c": 24.387}, "sites": [["Sc", "3a", 0, 0, 0], ["Pd", "6c", 0, 0, 0.1399], ["Zn", "3b", 0, 0, 0.5], ["Zn", "6c", 0, 0, 0.3336], ["Zn", "18h", 0.1632, 0.8368, 0.2453]], "relaxed_in": "r²SCAN", "starting_structure": "a calculated one from the Alexandria database"}, "ground_state": {"method": "r²SCAN", "program": "our DFT code", "energy_above_hull_meV_per_atom": 81, "magnetic_order": "none"}, "notes_on_the_results": {"notes": ["Within 1.5 eV of the Fermi level the density of states, per eV and atom and averaged over about 0.1 eV, is highest (0.63) at +0.75 eV. It stays above half of that from +0.53 to +1.13 eV. Within 1.5 eV of the Fermi level it is lowest (0.23) at −0.15 eV.", "The rest of the states lies in shells that aren't named, such as most elements' outer s, or in no orbital, as between the atoms. At the Fermi level it is so large that the named shells are a poor description. Most metals' empty p shells aren't projected on, so their neighbours' counts and shares take in part of that weight."]}, "run_times": {"this_property": ["Our DFT code, r²SCAN single point with density of states (12 atoms, 8×8×8 k-mesh, 16×16×16 k-mesh for the density of states): 33 s on 16 vCPUs (AMD EPYC)."]}}